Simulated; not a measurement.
{"formula": "Y4N3S", "space_group": "R-3m", "property": "electric field gradients and quadrupole couplings", "method": {"name": "r²SCAN", "program": "dft", "known_error": "In our tests on 74 crystals, 83 quadrupole couplings of various elements lay typically 10% from the measured ones, and within 25% four times in five, though small ones can be far off."}, "notes": ["The gradients are for atoms at rest. Vzz is the tensor's principal value of largest size. A coupling is the size of eQVzz/h, for the isotope's tabulated quadrupole moment Q (Stone, IAEA, INDC(NDS)-0833, 2021). A site's number counts its element's sites in the structure's order."], "caution": "Some of these results are doubtful; see the notes after them.", "structure": {"cell": {"a": 3.54, "c": 35.736}, "sites": [["Y", "6c", 0, 0, 0.1141], ["Y", "6c", 0, 0, 0.3712], ["N", "3a", 0, 0, 0], ["N", "6c", 0, 0, 0.2529], ["S", "3b", 0, 0, 0.5]], "relaxed_in": "r²SCAN", "starting_structure": "a calculated one from the Alexandria database"}, "values": {"sites": {"Y1": {"Vzz_1e21_V_per_m2": 1.45, "asymmetry": 0.0}, "Y2": {"Vzz_1e21_V_per_m2": 0.91, "asymmetry": 0.0}, "N1": {"Vzz_1e21_V_per_m2": 0.42, "asymmetry": 0.0, "Vzz_axis": "along c", "isotope": "14N", "quadrupole_coupling_size_MHz": 0.209, "highest_NQR_line_MHz": 0.156}, "N2": {"Vzz_1e21_V_per_m2": 0.3, "asymmetry": 0.0, "Vzz_axis": "along c", "isotope": "14N", "quadrupole_coupling_size_MHz": 0.15, "highest_NQR_line_MHz": 0.112}, "S": {"Vzz_1e21_V_per_m2": 2.35, "asymmetry": 0.0, "isotope": "33S", "quadrupole_coupling_size_MHz": 3.94, "highest_NQR_line_MHz": 1.97}}}, "ground_state": {"method": "r²SCAN", "program": "dft", "energy_above_hull_meV_per_atom": 1, "magnetic_order": "none"}, "notes_on_the_results": {"notes": ["By Löwdin's projections, N1's p orbital along the axis of Vzz holds 1.41 electrons, and the two across it 1.43 each on average; N2's p orbital along the axis of Vzz holds 1.42 electrons, and the two across it 1.42 each on average. These counts move charge from anions to cations, so they compare only between sites with like neighbours, and to about 0.03 electron. In our tests an imbalance of under 0.2 electron followed the gradient poorly.", "At Y1, Y2 and S, a coarser mesh of k-points may change the gradient by up to a quarter, or by 0.04 × 10²¹ V/m² where it is small."]}, "run_times": {"this_property": ["r²SCAN single point with electric field gradients, 2 runs (8 atoms): 5 s (1,600 k-points) and 10 s (3,456 k-points) on 16 vCPUs (AMD EPYC).", "r²SCAN single point (8 atoms, 784 k-points): 14 s on 4 vCPUs (AMD EPYC).", "Together these used 4.9 vCPU-minutes."]}}